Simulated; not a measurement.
{"series": "Interstitials at the 90° Shockley partial (As core; double period) in GaAs", "what_changes": "the defect", "about": "These values are gathered from the members' own records, and the series may have further members that aren't given here. A pair of members is compared in the methods that have both. The methods disagree on it if two put it in opposite orders, each by more than any stated margin, and it's otherwise too close to tell if one is within that margin. Signs are counted likewise. A percentage is null where the mean size is within the margin. Agreement between methods doesn't show that they're right.", "quantities": [{"quantity": "the binding energy at the best place found, with the Fermi level at mid-gap unless a note says otherwise, in eV (positive for attraction)", "methods_and_checks": ["Plane-wave PAW DFT, on periodic arrays of dislocations 1 to 4 nm apart. r²SCAN relaxed the structures, and the other methods are single points. This kind of calculation missed its small check against measurements. In Si, r²SCAN binds neutral O 44% and neutral B 90% more strongly than measured, and neutral Au 53% more weakly, though measurements average over sites. A weaker check of sites, mostly against images of nitride alloys, passed with 9 of 10: in eight cases in GaN, AlN and diamond (four from one experiment) r²SCAN puts the solute on the observed side of the core, as its size alone would, and in GaN it picks the dislocation that gathers more Al, but not the one that gathers more Mg. Binding energies in other hosts, and the charge levels, are unchecked."], "members": [{"member": "H", "note": "Its charge is −1 at the core and +1 in the perfect crystal. Its record lists doubts.", "r²SCAN": 1.31, "dielectric-dependent r²SCAN hybrid": 1.35}, {"member": "Li", "note": "Its charge is −1 at the core and +1 in the perfect crystal. Its record lists doubts."}, {"member": "Be", "note": "Its charge is −2 at the core and +2 in the perfect crystal. Its record lists doubts.", "r²SCAN": 2.37, "HSE06": 2.23, "dielectric-dependent r²SCAN hybrid": 2.48}, {"member": "O", "note": "Its charge is −2 at the core and 0 in the perfect crystal. Its record lists doubts."}, {"member": "F", "note": "Its charge is −1 at the core and −1 in the perfect crystal. Its record lists doubts.", "r²SCAN": 0.97, "HSE06": 1.0, "dielectric-dependent r²SCAN hybrid": 1.0}, {"member": "Ni", "note": "Its charge is −1 at the core and 0 in the perfect crystal. Its record lists doubts.", "r²SCAN": 1.13, "HSE06": 1.07}, {"member": "Cu", "note": "Its charge is −1 at the core and +1 in the perfect crystal. Its record lists doubts."}, {"member": "Zn", "note": "Its charge is −2 at the core and +2 in the perfect crystal. Its record lists doubts.", "r²SCAN": 2.22, "HSE06": 2.02, "dielectric-dependent r²SCAN hybrid": 2.33}]}]}